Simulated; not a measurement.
{"formula": "CaZnOS", "space_group": "Cmc2_1", "property": "band gap", "method": {"name": "HSE06, without phonons or spin–orbit coupling, but for the values that name the coupling", "program": "dft", "known_error": "In our tests on 150 semiconductors to which it gave 1 to 4 eV, HSE06 missed the measured gap by 0.3 eV on average, and was up to about 1 eV too narrow in ionic ones."}, "structure": {"cell": {"a": 3.75, "b": 13.137, "c": 5.711}, "sites": [["Ca", "4a", 0, 0.1581, 0], ["Zn", "4a", 0, 0.4357, 0.0911], ["O", "4a", 0, 0.4348, 0.4376], ["S", "4a", 0, 0.1671, 0.495]], "relaxed_in": "r²SCAN", "starting_structure": "a calculated one from the Open Quantum Materials Database"}, "values": {"band_gap_eV": 3.94, "gap_type": "direct", "valence_top_at": "Γ", "conduction_bottom_at": "Γ", "least_direct_gap_eV": 3.94, "band_gap_with_spin_orbit_eV": 3.94}, "measured": ["Measured on CaZnSO (P63mc): band gap 4.27 eV (powder, diffuse reflectance).", "Measured on ZnCaOS (hexagonal, P63mc): band gap 3.7 eV.", "Measured on CaZnSO (P63mc): band gap 3.7 eV (experimental value quoted from Sambrook et al. 2007).", "Measured on CaZnSO (P63mc): optical gap 4.5 eV (the peak of the host exciton's band, not its onset, at 10 K, by luminescence excitation spectroscopy, on a powder)."], "ground_state": {"method": "r²SCAN", "program": "dft", "energy_above_hull_meV_per_atom": 24, "band_gap_eV": 3.25, "magnetic_order": "none"}, "notes_on_the_results": {"notes": ["Spin–orbit coupling doesn't change the gap in r²SCAN on this structure, and so is taken not to change HSE06's.", "The remaining notes are on the crystal's structure and ground state.", "Another structure of this formula, one from the Materials Project in space group P6_3mc, lies 19 meV per atom below the crystal."]}, "run_times": {"this_property": ["HSE06 single point (8 atoms, 48 k-points): 10 s on 16 vCPUs (AMD EPYC).", "r²SCAN+SOC single point with band energies (8 atoms, 72 k-points, with a search for the band edges over many further k-points): 20 s on 16 vCPUs (AMD EPYC).", "Together these used 8.0 vCPU-minutes.", "Of these, the runs added for a study of the band edges with spin–orbit coupling (methods run: r²SCAN+SOC) used 5.3 vCPU-minutes.", "A calculation may also rest on runs that weren't added for it."]}}